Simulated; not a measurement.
{"formula": "La6Ru2In", "space_group": "C2/m", "property": "relaxed structure and formation energy", "method": {"name": "r²SCAN", "program": "dft", "known_error": "On alloys and other crystals with few anions or none in our tests, it missed measured formation enthalpies by 0.05 eV per atom and volumes by 1.5% on average. Its competing phases and elements may have used any of our builds. Put on one zero, their energies agreed within 0.13 meV per atom in nine of ten, but about one magnetic run in fifty ended in another state."}, "notes": ["A learned potential took the relaxation's first steps, and DFT finished it. No distortion of lower symmetry was looked for, except any that an order of spins or orbitals brings, so the crystal may be unstable against one.", "The hull is built from a list of measured and predicted phases of these elements, in the same method. Most of those were relaxed by a learned potential and then loosely by DFT, which in a few left the potential's cell as it was.", "In our tests the cohesive energies of 22 transition metals missed by 0.4 eV per atom on average, and a compound carries its elements' errors in proportion.", "The states at the Fermi level are averaged over about 0.1 eV.", "A label such as La1 counts that element's sites, in the structure's order.", "The formation energy is relative to double hcp La, hcp Ru and tetragonal In.", "Our list of phases has no other structure of this formula, so none was compared."], "structure": {"cell": {"a": 10.775, "b": 5.264, "c": 9.424, "beta": 97.23}, "sites": [["La", "4i", 0.0728, 0, 0.3534], ["La", "4i", 0.3014, 0, 0.8779], ["La", "4i", 0.384, 0, 0.3385], ["Ru", "4i", 0.2715, 0, 0.6176], ["In", "2a", 0, 0, 0]], "relaxed_in": "r²SCAN", "before_relaxation": {"source": "a calculated one from the Alexandria database", "space_group": "C2/m", "cell": {"a": 10.843, "b": 5.222, "c": 9.432, "beta": 97.28}, "sites": [["La", "4i", 0.0777, 0, 0.354], ["La", "4i", 0.3019, 0, 0.8834], ["La", "4i", 0.3858, 0, 0.3359], ["Ru", "4i", 0.2693, 0, 0.6157], ["In", "2a", 0, 0, 0]]}}, "values": {"formation_energy_eV_per_atom": -0.34, "energy_above_hull_meV_per_atom": 60, "cohesive_energy_eV_per_atom": 4.63, "band_gap_eV": 0.0, "states_at_fermi_level_per_eV_per_atom": 0.92, "unenhanced_sommerfeld_coefficient_mJ_per_K2_per_mol_of_atoms": 2.18, "density_g_per_cm3": 7.2, "volume_Å3_per_atom": 29.46, "magnetic_order": "none", "dimensions_of_bonding": 3, "is_polar": false, "nearest_neighbours_Å": {"La–Ru": 2.43, "La–In": 3.32}, "neighbours": {"La1": "4 Ru (1 at 3.07, 2 at 3.11 and 1 at 3.75 Å), 8 La at 3.32 to 3.90 Å and 1 In at 3.32 Å", "La2": "1 Ru at 2.43 Å, 3 In (2 at 3.49 and 1 at 3.58 Å) and 6 La (4 at 3.75 and 2 at 3.78 Å)", "La3": "4 Ru (1 at 3.03, 2 at 3.18 and 1 at 3.68 Å) and 8 La at 3.32 to 3.90 Å", "Ru": "9 La (1 at 2.43, 6 at 3.03 to 3.18 and 2 at 3.68 to 3.75 Å) and 2 Ru at 3.44 Å", "In": "8 La (2 at 3.32, 4 at 3.49 and 2 at 3.58 Å) [cube]"}, "lowest_mixture_of_other_formulas": [{"formula": "La3RuIn", "space_group": "P6_3/mmc", "share_of_atoms": 0.556, "formation_energy_eV_per_atom": -0.502, "structure_is_from": "OQMD"}, {"formula": "La4Ru", "space_group": "I4_1/amd", "share_of_atoms": 0.278, "formation_energy_eV_per_atom": -0.244, "structure_is_from": "Alexandria"}, {"formula": "La2Ru", "space_group": "Pnma", "share_of_atoms": 0.167, "formation_energy_eV_per_atom": -0.319, "structure_is_from": "OQMD"}], "energy_above_that_mixture_meV_per_atom": 60}, "notes_on_the_results": {"notes": ["No lower state came from starting with parallel or opposed spins."]}, "run_times": {"relaxation_and_ground_state": ["The learned potential PET-MAD, first guess at the structure, which DFT may not use (9 atoms): 10 s on 4 vCPUs (AMD EPYC).", "r²SCAN single point, 3 runs (9 atoms): from 15 s (128 k-points, light settings) to 27 s (48 k-points, spin-polarised) on 4 vCPUs (AMD EPYC), summing to 58 s.", "r²SCAN single point, 17 runs: from 9 s to 61 s (both of those: 9 atoms, 128 k-points, spin-polarised, light settings) on 16 vCPUs, summing to 6.2 min.", "r²SCAN relaxation (9 atoms, 160 k-points, 9 steps): 20 s on 16 vCPUs (AMD EPYC).", "r²SCAN single point with band energies (9 atoms, 180 k-points, bands at 234 k-points): 18 s on 16 vCPUs (AMD EPYC).", "Together these used 1.9 vCPU-hours."]}}